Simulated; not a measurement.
{"formula": "Rb2MgF4", "space_group": "I4/mmm", "property": "electric field gradients and quadrupole couplings", "method": {"name": "r²SCAN", "program": "dft", "known_error": "In our tests on 74 crystals, 83 quadrupole couplings of various elements lay typically 10% from the measured ones, and within 25% four times in five, though small ones can be far off."}, "notes": ["The gradients are for atoms at rest. Vzz is the tensor's principal value of largest size. A coupling is the size of eQVzz/h, for the isotope's tabulated quadrupole moment Q (Stone, IAEA, INDC(NDS)-0833, 2021). A site's number counts its element's sites in the structure's order.", "The remaining notes are on the crystal's structure and ground state.", "The gap of a halide in r²SCAN is typically 25 to 35% too narrow, by our tests."], "values": {"sites": {"Rb": {"Vzz_1e21_V_per_m2": 0.25, "asymmetry": 0.0, "isotope": "87Rb", "quadrupole_coupling_size_MHz": 0.814, "highest_NQR_line_MHz": 0.407}, "Mg": {"Vzz_1e21_V_per_m2": -0.78, "asymmetry": 0.0, "Vzz_axis": "along c (towards a neighbouring F)", "isotope": "25Mg", "quadrupole_coupling_size_MHz": 3.76, "highest_NQR_line_MHz": 1.13}, "F1": {"Vzz_1e21_V_per_m2": 4.76, "asymmetry": 0.05}, "F2": {"Vzz_1e21_V_per_m2": 2.51, "asymmetry": 0.0}}}, "structure": {"cell": {"a": 4.052, "c": 13.791}, "sites": [["Rb", "4e", 0, 0, 0.3513], ["Mg", "2a", 0, 0, 0], ["F", "4c", 0, 0.5, 0], ["F", "4e", 0, 0, 0.1446]], "relaxed_in": "r²SCAN", "starting_structure": "a calculated one from the Materials Project"}, "ground_state": {"method": "r²SCAN", "program": "dft", "energy_above_hull_meV_per_atom": 0, "magnetic_order": "none"}, "run_times": {"this_property": ["r²SCAN single point with electric field gradients (7 atoms, 400 k-points): 3 s on 4 vCPUs (AMD EPYC)."]}}